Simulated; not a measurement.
{"pair": "Ca–Nb", "atomic_numbers": [20, 41], "series": ["Short-range repulsion between Ca and another atom", "Short-range repulsion between Nb and another atom"], "about": "The energy of two neutral atoms as they're pushed together, over that of the separate atoms in the same method. It sets how an ion scatters and slows in plasma etching, sputtering and implantation. Each value is that of the lowest electronic state found with the nuclei at rest. A real collision can be too fast to stay in that state, and can eject electrons, and in a solid the neighbours change the last few eV.", "method": "All-electron calculations in PySCF, spin-unrestricted, with scalar relativity (spin-free X2C), Gaussian nuclei, density fitting and no spin–orbit coupling. The basis is Dyall's uncontracted all-electron triple-zeta one, to which we added even-tempered diffuse functions, and d and f functions in its gaps. It has no counterpoise correction. Of the functionals, r²SCAN is the main one, and only ωB97M-V has a term for dispersion.", "search": "At each distance r²SCAN searched the spins and the numbers of filled σ, π, δ and φ orbitals, in the like double-zeta basis, with real orbitals and the symmetry C2v. It moved one electron at a time, tried the neighbouring distances' configurations and orbitals, and tried opposite spins on the two atoms. The other methods ranked up to twelve of its configurations within 2 eV of its lowest, in that basis. Its own lowest few and each of theirs were then run in the triple-zeta basis, where each method gives its lowest. They all start from r²SCAN's orbitals, so they can miss a state that it puts higher or lacks, as where Hartree–Fock would part the two spins further, or slide into another of the same symmetry. No solution's stability was tested, so one may be a saddle point, and too high. For each free atom, up to eight within 2 eV were run in every method. A d-block atom was also run from every high-spin filling of its s and d orbitals, and of their hybrids. Under about 100 eV, Hartree–Fock then made a like search of its own for the pair, and gives the lower of its two results. MP2 and CCSD(T) weren't run on that search's states.", "correlated_methods": "CCSD(T) is unrestricted MP2 in the triple-zeta basis, plus the difference between CCSD(T) and MP2 in the double-zeta one, without its highest empty orbitals. For the pair it's the lowest over the configurations that are lowest in r²SCAN, ωB97M-V or MP2. A run with an amplitude over 0.6 has broken down, and isn't counted, for the pair or for an atom. CCSD(T) also needs the same Hartree–Fock determinant in both bases. So under 100 eV it isn't given where a jump in the difference between their MP2 correlation energies suggests otherwise, as at about 0.2% of points. MP2 and CCSD(T) correlate the outer 33 of the 61 electrons, and are given only at distances where a gap still lies between those and the rest. In MP2 tests of four heavy pairs that freeze shallow shells, that raised the repulsion by up to 4% at 20 to 110 eV, and by up to 16% at a few eV.", "formulas": "ZBL, Kr–C and Molière aren't calculations of this pair. They're the general screened Coulomb formulas that simulators of sputtering and implantation use, with the last two on Firsov's screening length, as in SDTrimSP's manual (Mutzke et al., report IPP 2019-02).", "numerical_checks": "A sample of 89 pairs was searched again, about twice as widely. Atoms with open d shells are the hardest to search, and there is one such atom in 39 of those pairs, and two in 14. Of the sample's 1845 distances, the second search was over 0.05 eV lower at 5 (at worst by 0.08 eV, for Mg–La at 2.2 Å, or 4% of its energy of 2.11 eV), and the first at 4 (at worst by 0.12 eV, for Br–Zr at 2 Å, or 7.1% of its energy of -1.67 eV). At 24 test geometries of 12 pairs, a much finer grid, exact integrals on the same density, and dropping fewer nearly dependent functions each moved r²SCAN's repulsion by at most 0.004 eV, and at most 0.7%.", "lab_check": "This sort of pair hasn't been checked against measurements, which we have only for pairs of noble gases. Pairs of noble gases missed our check against 26 curves of 14 pairs, which were fitted to the scattering of fast beams between 1954 and 1974, and mostly come from one review (Leonas, Sov. Phys. Usp. 15, 266 (1973)). At the middles of those curves, from 0.4 to 78 eV, r²SCAN's closest approach is off by a mean 5.4% (the mark was 5%, the signed mean is +3.7% and the worst 13%), CCSD(T)'s by 5.4% and the ZBL formula's by 9.7%. In its changes between pairs, of a mean 0.61 Å, r²SCAN is off by 21% (the mark was a third), with the right sign in 219 of the 222 over 0.1 Å.", "doubts": ["Some of these results are doubtful; see the notes after them."], "free_atoms_in_r²SCAN": {"Ca": {"spin": 0, "highest_filled_level_eV": -3.83}, "Nb": {"spin": 5, "highest_filled_level_eV": -3.63}}, "energies_eV": [{"distance_Å": 0.25, "r²SCAN": 8723.7, "LDA": 8703.0, "PBE0": 8719.9, "ωB97M-V": 8724.8, "Hartree–Fock": 8735.9, "ZBL": 8758.5, "Kr–C": 8679.8, "Molière": 8654.8}, {"distance_Å": 0.3, "r²SCAN": 5767.9, "LDA": 5750.2, "PBE0": 5764.8, "ωB97M-V": 5769.3, "Hartree–Fock": 5779.6, "ZBL": 5694.7, "Kr–C": 5688.5, "Molière": 5863.4}, {"distance_Å": 0.35, "r²SCAN": 3998.0, "LDA": 3982.9, "PBE0": 3996.0, "ωB97M-V": 3999.3, "Hartree–Fock": 4010.5, "ZBL": 3863.6, "Kr–C": 3881.5, "Molière": 4157.7}, {"distance_Å": 0.4, "r²SCAN": 2759.3, "LDA": 2747.5, "PBE0": 2757.6, "ωB97M-V": 2760.1, "Hartree–Fock": 2767.6, "MP2": 2762.6, "CCSD(T)": 2763.6, "ZBL": 2710.0, "Kr–C": 2731.1, "Molière": 3044.9}, {"distance_Å": 0.45, "r²SCAN": 1970.1, "LDA": 1960.3, "PBE0": 1969.1, "ωB97M-V": 1971.0, "Hartree–Fock": 1977.8, "MP2": 1972.2, "CCSD(T)": 1973.4, "ZBL": 1952.4, "Kr–C": 1969.5, "Molière": 2282.6}, {"distance_Å": 0.5, "r²SCAN": 1453.2, "LDA": 1444.5, "PBE0": 1452.8, "ωB97M-V": 1454.2, "Hartree–Fock": 1461.8, "MP2": 1454.8, "CCSD(T)": 1456.3, "ZBL": 1437.8, "Kr–C": 1449.6, "Molière": 1741.0}, {"distance_Å": 0.6, "r²SCAN": 842.2, "LDA": 835.0, "PBE0": 842.0, "ωB97M-V": 843.2, "Hartree–Fock": 850.7, "MP2": 842.9, "CCSD(T)": 844.8, "ZBL": 821.1, "Kr–C": 824.9, "Molière": 1050.6}, {"distance_Å": 0.7, "r²SCAN": 513.0, "LDA": 507.3, "PBE0": 513.0, "ωB97M-V": 513.9, "Hartree–Fock": 521.0, "MP2": 513.7, "CCSD(T)": 515.4, "ZBL": 494.0, "Kr–C": 494.2, "Molière": 655.4}, {"distance_Å": 0.8, "r²SCAN": 316.1, "LDA": 311.1, "PBE0": 316.0, "ωB97M-V": 316.7, "Hartree–Fock": 324.1, "MP2": 316.4, "CCSD(T)": 318.2, "ZBL": 308.9, "Kr–C": 307.8, "Molière": 418.3}, {"distance_Å": 0.9, "r²SCAN": 194.8, "LDA": 190.5, "PBE0": 195.0, "ωB97M-V": 195.7, "Hartree–Fock": 203.3, "MP2": 194.9, "CCSD(T)": 196.8, "ZBL": 199.1, "Kr–C": 197.5, "Molière": 271.4}, {"distance_Å": 1.0, "r²SCAN": 124.5, "LDA": 120.9, "PBE0": 124.7, "ωB97M-V": 125.6, "Hartree–Fock": 132.4, "MP2": 124.7, "CCSD(T)": 126.5, "ZBL": 131.5, "Kr–C": 129.6, "Molière": 178.3}, {"distance_Å": 1.1, "r²SCAN": 80.91, "LDA": 77.91, "PBE0": 81.27, "ωB97M-V": 82.06, "Hartree–Fock": 88.44, "MP2": 81.16, "CCSD(T)": 82.8, "ZBL": 88.63, "Kr–C": 86.54, "Molière": 118.4}, {"distance_Å": 1.2, "r²SCAN": 53.0, "LDA": 50.34, "PBE0": 53.38, "ωB97M-V": 54.12, "Hartree–Fock": 60.15, "MP2": 53.22, "CCSD(T)": 54.77, "ZBL": 60.85, "Kr–C": 58.58, "Molière": 79.25}, {"distance_Å": 1.3, "r²SCAN": 34.99, "LDA": 32.27, "PBE0": 35.14, "ωB97M-V": 35.68, "Hartree–Fock": 41.4, "MP2": 34.88, "CCSD(T)": 36.4, "ZBL": 42.47, "Kr–C": 40.07, "Molière": 53.42}, {"distance_Å": 1.4, "r²SCAN": 22.76, "LDA": 20.26, "PBE0": 22.91, "ωB97M-V": 23.4, "Hartree–Fock": 28.57, "MP2": 22.63, "CCSD(T)": 24.01, "ZBL": 30.09, "Kr–C": 27.65, "Molière": 36.23}, {"distance_Å": 1.5, "r²SCAN": 14.6, "LDA": 12.31, "PBE0": 14.76, "ωB97M-V": 15.19, "Hartree–Fock": 19.86, "MP2": 14.55, "CCSD(T)": 15.71, "ZBL": 21.62, "Kr–C": 19.21, "Molière": 24.69}, {"distance_Å": 1.6, "r²SCAN": 9.22, "LDA": 7.127, "PBE0": 9.407, "ωB97M-V": 9.767, "Hartree–Fock": 13.96, "MP2": 9.315, "CCSD(T)": 10.22, "ZBL": 15.73, "Kr–C": 13.42, "Molière": 16.9}, {"distance_Å": 1.8, "r²SCAN": 3.513, "LDA": 1.676, "PBE0": 3.732, "ωB97M-V": 3.872, "Hartree–Fock": 7.2, "MP2": 3.696, "CCSD(T)": 4.162, "ZBL": 8.62, "Kr–C": 6.641, "Molière": 8.014}, {"distance_Å": 2.0, "r²SCAN": 0.922, "LDA": -0.17, "PBE0": 1.37, "ωB97M-V": 1.754, "Hartree–Fock": 3.827, "MP2": 1.938, "CCSD(T)": 1.94, "ZBL": 4.911, "Kr–C": 3.333, "Molière": 3.847}, {"distance_Å": 2.2, "r²SCAN": -0.331, "LDA": -1.149, "PBE0": 0.112, "ωB97M-V": 0.486, "Hartree–Fock": 1.994, "MP2": 0.712, "CCSD(T)": 0.634, "ZBL": 2.888, "Kr–C": 1.691, "Molière": 1.865}, {"distance_Å": 2.4, "r²SCAN": -0.982, "LDA": -1.636, "PBE0": -0.563, "ωB97M-V": -0.172, "Hartree–Fock": 0.938, "MP2": 0.0, "CCSD(T)": -0.082, "ZBL": 1.742, "Kr–C": 0.865, "Molière": 0.912}], "closest_approach": {"about": "The turning point of a head-on collision with that energy in the centre-of-mass frame, by interpolating each method's energies.", "values": [{"energy_eV": 1, "distance_Å": {"r²SCAN": 1.991, "LDA": 1.855, "PBE0": 2.047, "ωB97M-V": 2.106, "Hartree–Fock": 2.384, "MP2": 2.148, "CCSD(T)": 2.135, "ZBL": 2.629, "Kr–C": 2.357, "Molière": 2.374}, "formulas'_errors_in_%_of_r²SCAN's_distance": {"ZBL": 32.0, "Kr–C": 18.4, "Molière": 19.2}, "of_the_methods_but_Hartree–Fock": {"spread_in_%_of_r²SCAN's_distance": 14.7, "against_ZBL": "all stop the atoms closer together"}}, {"energy_eV": 3, "distance_Å": {"r²SCAN": 1.829, "LDA": 1.728, "PBE0": 1.847, "ωB97M-V": 1.865, "Hartree–Fock": 2.077, "MP2": 1.863, "CCSD(T)": 1.887, "ZBL": 2.185, "Kr–C": 2.031, "Molière": 2.068}, "formulas'_errors_in_%_of_r²SCAN's_distance": {"ZBL": 19.5, "Kr–C": 11.0, "Molière": 13.1}, "of_the_methods_but_Hartree–Fock": {"spread_in_%_of_r²SCAN's_distance": 8.7, "against_ZBL": "all stop the atoms closer together"}}, {"energy_eV": 10, "distance_Å": {"r²SCAN": 1.582, "LDA": 1.539, "PBE0": 1.586, "ωB97M-V": 1.595, "Hartree–Fock": 1.699, "MP2": 1.584, "CCSD(T)": 1.605, "ZBL": 1.749, "Kr–C": 1.683, "Molière": 1.74}, "formulas'_errors_in_%_of_r²SCAN's_distance": {"ZBL": 10.5, "Kr–C": 6.4, "Molière": 10.0}, "of_the_methods_but_Hartree–Fock": {"spread_in_%_of_r²SCAN's_distance": 4.2, "against_ZBL": "all stop the atoms closer together"}}, {"energy_eV": 30, "distance_Å": {"r²SCAN": 1.336, "LDA": 1.316, "PBE0": 1.337, "ωB97M-V": 1.341, "Hartree–Fock": 1.387, "MP2": 1.335, "CCSD(T)": 1.347, "ZBL": 1.401, "Kr–C": 1.378, "Molière": 1.449}, "formulas'_errors_in_%_of_r²SCAN's_distance": {"ZBL": 4.8, "Kr–C": 3.1, "Molière": 8.4}, "of_the_methods_but_Hartree–Fock": {"spread_in_%_of_r²SCAN's_distance": 2.3, "against_ZBL": "all stop the atoms closer together"}}, {"energy_eV": 100, "distance_Å": {"r²SCAN": 1.051, "LDA": 1.043, "PBE0": 1.051, "ωB97M-V": 1.053, "Hartree–Fock": 1.069, "MP2": 1.051, "CCSD(T)": 1.055, "ZBL": 1.069, "Kr–C": 1.064, "Molière": 1.142}, "formulas'_errors_in_%_of_r²SCAN's_distance": {"ZBL": 1.7, "Kr–C": 1.3, "Molière": 8.7}, "of_the_methods_but_Hartree–Fock": {"spread_in_%_of_r²SCAN's_distance": 1.2, "against_ZBL": "all stop the atoms closer together"}}, {"energy_eV": 300, "distance_Å": {"r²SCAN": 0.811, "LDA": 0.807, "PBE0": 0.811, "ωB97M-V": 0.811, "Hartree–Fock": 0.816, "MP2": 0.811, "CCSD(T)": 0.812, "ZBL": 0.806, "Kr–C": 0.806, "Molière": 0.877}, "formulas'_errors_in_%_of_r²SCAN's_distance": {"ZBL": -0.5, "Kr–C": -0.6, "Molière": 8.1}, "of_the_methods_but_Hartree–Fock": {"spread_in_%_of_r²SCAN's_distance": 0.6, "against_ZBL": "all stop the atoms farther apart"}}, {"energy_eV": 1000, "distance_Å": {"r²SCAN": 0.567, "LDA": 0.566, "PBE0": 0.567, "ωB97M-V": 0.567, "Hartree–Fock": 0.569, "MP2": 0.567, "CCSD(T)": 0.568, "ZBL": 0.564, "Kr–C": 0.565, "Molière": 0.61}, "formulas'_errors_in_%_of_r²SCAN's_distance": {"ZBL": -0.6, "Kr–C": -0.4, "Molière": 7.6}, "of_the_methods_but_Hartree–Fock": {"spread_in_%_of_r²SCAN's_distance": 0.3, "against_ZBL": "all stop the atoms farther apart"}}, {"energy_eV": 3000, "distance_Å": {"r²SCAN": 0.3884, "LDA": 0.3878, "PBE0": 0.3883, "ωB97M-V": 0.3884, "Hartree–Fock": 0.3888, "ZBL": 0.3852, "Kr–C": 0.3863, "Molière": 0.4025}, "formulas'_errors_in_%_of_r²SCAN's_distance": {"ZBL": -0.8, "Kr–C": -0.5, "Molière": 3.6}, "of_the_methods_but_Hartree–Fock": {"spread_in_%_of_r²SCAN's_distance": 0.2, "against_ZBL": "all stop the atoms farther apart"}}]}, "momentum_transfer_cross_section": {"about": "The classical scattering integral of 1 − cos θ over the impact area, at that energy in the centre-of-mass frame, by our own quadrature. A calculated curve counts only where it's positive, so the pair's attraction is left out. The nuclear stopping is the energy that the moving atom loses to one at rest, integrated over the impact area, and so is that area times half its loss in a head-on collision. It's for the elements' mean masses, and leaves out electronic stopping.", "values": [{"energy_eV": 100, "area_Å²": {"r²SCAN": 4.06, "LDA": 4.0, "PBE0": 4.06, "ωB97M-V": 4.08, "MP2": 4.05, "CCSD(T)": 4.09, "ZBL": 4.24, "Kr–C": 4.18, "Molière": 4.75}, "formulas'_errors_in_%_of_r²SCAN's_area": {"ZBL": 4.4, "Kr–C": 3.1, "Molière": 17.1}, "nuclear_stopping": {"Ca on Nb": {"energy_in_the_laboratory_eV": 143, "eV_Å²": {"r²SCAN": 244.0, "ZBL": 255.0}}, "Nb on Ca": {"energy_in_the_laboratory_eV": 332, "eV_Å²": {"r²SCAN": 567.0, "ZBL": 592.0}}}}, {"energy_eV": 300, "area_Å²": {"r²SCAN": 2.47, "LDA": 2.45, "PBE0": 2.47, "ωB97M-V": 2.48, "MP2": 2.47, "CCSD(T)": 2.48, "ZBL": 2.48, "Kr–C": 2.48, "Molière": 2.91}, "formulas'_errors_in_%_of_r²SCAN's_area": {"ZBL": 0.5, "Kr–C": 0.3, "Molière": 17.7}, "nuclear_stopping": {"Ca on Nb": {"energy_in_the_laboratory_eV": 429, "eV_Å²": {"r²SCAN": 447.0, "ZBL": 449.0}}, "Nb on Ca": {"energy_in_the_laboratory_eV": 995, "eV_Å²": {"r²SCAN": 1040.0, "ZBL": 1040.0}}}}, {"energy_eV": 1000, "area_Å²": {"r²SCAN": 1.3, "LDA": 1.29, "PBE0": 1.29, "ωB97M-V": 1.3, "MP2": 1.3, "CCSD(T)": 1.3, "ZBL": 1.27, "Kr–C": 1.27, "Molière": 1.5}, "formulas'_errors_in_%_of_r²SCAN's_area": {"ZBL": -2.2, "Kr–C": -1.9, "Molière": 16.1}, "nuclear_stopping": {"Ca on Nb": {"energy_in_the_laboratory_eV": 1431, "eV_Å²": {"r²SCAN": 781.0, "ZBL": 764.0}}, "Nb on Ca": {"energy_in_the_laboratory_eV": 3318, "eV_Å²": {"r²SCAN": 1810.0, "ZBL": 1770.0}}}}, {"energy_eV": 3000, "area_Å²": {"r²SCAN": 0.629, "LDA": 0.627, "PBE0": 0.629, "ωB97M-V": 0.629, "ZBL": 0.621, "Kr–C": 0.625, "Molière": 0.707}, "formulas'_errors_in_%_of_r²SCAN's_area": {"ZBL": -1.2, "Kr–C": -0.6, "Molière": 12.5}, "nuclear_stopping": {"Ca on Nb": {"energy_in_the_laboratory_eV": 4294, "eV_Å²": {"r²SCAN": 1140.0, "ZBL": 1120.0}}, "Nb on Ca": {"energy_in_the_laboratory_eV": 9954, "eV_Å²": {"r²SCAN": 2640.0, "ZBL": 2600.0}}}}]}, "electronic_states": {"about": "In r²SCAN. The screening is the energy as a share of the bare nuclei's repulsion. The spin is the excess of electrons with one spin over those with the other, or 2S. Where S² is well over S(S + 1), the determinant mixes several spin states, and its spin needn't be the true ground state's. Other methods' spins are given where their lowest configuration's differs. A dipole is positive if the second atom's end is. The next configuration's energy is over the lowest's, and is given only where one that was run lies within 1 eV. It has to differ in its numbers of σ, π, δ or φ electrons, or of doubly filled orbitals.", "values": [{"distance_Å": 0.25, "screening": 0.185, "electrons": "24 σ, 26 π, 11 δ", "spin": 3, "S²": 3.85, "highest_filled_level_eV": -4.88, "dipole_D": 2.6, "spin_in_other_methods": {"LDA": 1, "PBE0": 1, "ωB97M-V": 1, "Hartree–Fock": 1}, "next_configuration_eV": 0.16, "starts_tried": 22}, {"distance_Å": 0.3, "screening": 0.147, "electrons": "25 σ, 26 π, 10 δ", "spin": 5, "S²": 8.75, "highest_filled_level_eV": -5.52, "dipole_D": 1.13, "starts_tried": 21}, {"distance_Å": 0.35, "screening": 0.119, "electrons": "26 σ, 26 π, 9 δ", "spin": 3, "S²": 3.82, "highest_filled_level_eV": -3.81, "dipole_D": 1.92, "next_configuration_eV": 0.25, "starts_tried": 24}, {"distance_Å": 0.4, "screening": 0.0935, "electrons": "27 σ, 26 π, 8 δ", "spin": 3, "S²": 3.76, "highest_filled_level_eV": -4.43, "dipole_D": -2.05, "starts_tried": 16}, {"distance_Å": 0.45, "screening": 0.0751, "electrons": "27 σ, 26 π, 8 δ", "spin": 3, "S²": 3.76, "highest_filled_level_eV": -4.21, "dipole_D": -2.76, "next_configuration_eV": 0.56, "starts_tried": 17}, {"distance_Å": 0.5, "screening": 0.0615, "electrons": "26 σ, 27 π, 8 δ", "spin": 1, "S²": 0.78, "highest_filled_level_eV": -4.28, "dipole_D": 1.22, "next_configuration_eV": 0.64, "starts_tried": 12}, {"distance_Å": 0.6, "screening": 0.0428, "electrons": "25 σ, 28 π, 8 δ", "spin": 1, "S²": 0.76, "highest_filled_level_eV": -4.88, "dipole_D": 2.07, "starts_tried": 7}, {"distance_Å": 0.7, "screening": 0.0304, "electrons": "25 σ, 28 π, 8 δ", "spin": 1, "S²": 0.76, "highest_filled_level_eV": -4.48, "dipole_D": 2.29, "starts_tried": 7}, {"distance_Å": 0.8, "screening": 0.0214, "electrons": "25 σ, 28 π, 8 δ", "spin": 1, "S²": 0.76, "highest_filled_level_eV": -5.11, "dipole_D": 2.85, "next_configuration_eV": 0.39, "starts_tried": 12}, {"distance_Å": 0.9, "screening": 0.0149, "electrons": "26 σ, 27 π, 8 δ", "spin": 1, "S²": 0.75, "highest_filled_level_eV": -4.42, "dipole_D": 1.53, "starts_tried": 16}, {"distance_Å": 1.0, "screening": 0.0105, "electrons": "27 σ, 26 π, 8 δ", "spin": 3, "S²": 3.76, "highest_filled_level_eV": -4.43, "dipole_D": 0.28, "next_configuration_eV": 0.76, "starts_tried": 23}, {"distance_Å": 1.1, "screening": 0.00754, "electrons": "28 σ, 26 π, 7 δ", "spin": 3, "S²": 3.76, "highest_filled_level_eV": -4.39, "dipole_D": 0.54, "next_configuration_eV": 0.9, "starts_tried": 22}, {"distance_Å": 1.2, "screening": 0.00539, "electrons": "28 σ, 26 π, 7 δ", "spin": 3, "S²": 3.76, "highest_filled_level_eV": -3.42, "dipole_D": 0.53, "next_configuration_eV": 0.44, "starts_tried": 24}, {"distance_Å": 1.3, "screening": 0.00385, "electrons": "28 σ, 26 π, 7 δ", "spin": 3, "S²": 3.76, "highest_filled_level_eV": -2.79, "dipole_D": 0.19, "spin_in_other_methods": {"Hartree–Fock": 5}, "next_configuration_eV": 0.0, "starts_tried": 21}, {"distance_Å": 1.4, "screening": 0.0027, "electrons": "28 σ, 27 π, 6 δ", "spin": 3, "S²": 3.77, "highest_filled_level_eV": -2.86, "dipole_D": -0.53, "spin_in_other_methods": {"Hartree–Fock": 5}, "next_configuration_eV": 0.3, "starts_tried": 19}, {"distance_Å": 1.5, "screening": 0.00185, "electrons": "28 σ, 27 π, 6 δ", "spin": 3, "S²": 3.77, "highest_filled_level_eV": -2.69, "dipole_D": -1.07, "spin_in_other_methods": {"Hartree–Fock": 5}, "next_configuration_eV": 0.42, "starts_tried": 23}, {"distance_Å": 1.6, "screening": 0.00125, "electrons": "28 σ, 27 π, 6 δ", "spin": 3, "S²": 3.78, "highest_filled_level_eV": -2.62, "dipole_D": -1.54, "spin_in_other_methods": {"Hartree–Fock": 5, "MP2": 1}, "next_configuration_eV": 0.21, "starts_tried": 25}, {"distance_Å": 1.8, "screening": 0.000535, "electrons": "29 σ, 26 π, 6 δ", "spin": 5, "S²": 8.8, "highest_filled_level_eV": -3.22, "dipole_D": -3.75, "spin_in_other_methods": {"LDA": 1, "PBE0": 1, "ωB97M-V": 1, "MP2": 1, "CCSD(T)": 1}, "next_configuration_eV": 0.03, "starts_tried": 26}, {"distance_Å": 2.0, "screening": 0.000156, "electrons": "29 σ, 26 π, 6 δ", "spin": 5, "S²": 8.94, "highest_filled_level_eV": -3.51, "dipole_D": -2.87, "spin_in_other_methods": {"ωB97M-V": 1, "MP2": 1, "CCSD(T)": 1}, "next_configuration_eV": 0.5, "starts_tried": 17}, {"distance_Å": 2.2, "screening": -6.17e-05, "electrons": "29 σ, 26 π, 6 δ", "spin": 5, "S²": 9.17, "highest_filled_level_eV": -3.46, "dipole_D": -1.0, "next_configuration_eV": 0.42, "starts_tried": 19}, {"distance_Å": 2.4, "screening": -0.0002, "electrons": "29 σ, 26 π, 6 δ", "spin": 5, "S²": 9.27, "highest_filled_level_eV": -3.47, "dipole_D": -0.09, "next_configuration_eV": 0.36, "starts_tried": 23}]}, "convergence_with_the_basis": [{"distance_Å": 0.4, "r²SCAN_eV": {"double_zeta": 2778.4, "triple_zeta": 2759.3, "quadruple_zeta": 2756.9}, "triple_over_quadruple_in_%": 0.1}, {"distance_Å": 0.8, "r²SCAN_eV": {"double_zeta": 321.4, "triple_zeta": 316.1, "quadruple_zeta": 315.2}, "triple_over_quadruple_in_%": 0.3}, {"distance_Å": 1.3, "r²SCAN_eV": {"double_zeta": 36.01, "triple_zeta": 34.99, "quadruple_zeta": 34.7}, "triple_over_quadruple_in_%": 0.8}, {"distance_Å": 1.8, "r²SCAN_eV": {"double_zeta": 3.793, "triple_zeta": 3.513, "quadruple_zeta": 3.48}, "triple_over_quadruple_in_%": 1.0}], "against_VASP": {"about": "How close VASP's PAW files can come. These are other runs than those above: r²SCAN without spin and with Fermi smearing of 0.3 eV, for the pair and its atoms, so that both codes treat spin and occupations alike. The values are free energies. VASP had its PBE-made files, a cubic box of 11 Å and the stated cutoff. Its error is against PySCF with all electrons, and includes those of its frozen cores, its overlapping spheres, its cutoff and its box, and that of PySCF's basis. The box's reached 3.5% in tests with Cs, at 3 eV. VASP's error is given as a percentage only where the all-electron repulsion is over 3 eV. A null is a run that didn't converge or finish, as VASP's may not where its spheres overlap far.", "values": [{"distance_Å": 0.9, "all_electrons_eV": 192.7, "VASP_eV": {"Ca_pv and Nb_pv at 400 eV": 193.8, "Ca_sv and Nb_sv at 400 eV": 108.3, "Ca_sv_GW and Nb_sv_GW at 900 eV": 210.9}, "error_in_%": {"Ca_pv and Nb_pv at 400 eV": 0.6, "Ca_sv and Nb_sv at 400 eV": -43.8, "Ca_sv_GW and Nb_sv_GW at 900 eV": 9.4}}, {"distance_Å": 1.0, "all_electrons_eV": 122.9, "VASP_eV": {"Ca_pv and Nb_pv at 400 eV": 129.1, "Ca_sv and Nb_sv at 400 eV": 81.58, "Ca_sv_GW and Nb_sv_GW at 900 eV": 135.0}, "error_in_%": {"Ca_pv and Nb_pv at 400 eV": 5.0, "Ca_sv and Nb_sv at 400 eV": -33.6, "Ca_sv_GW and Nb_sv_GW at 900 eV": 9.8}}, {"distance_Å": 1.1, "all_electrons_eV": 79.3, "VASP_eV": {"Ca_pv and Nb_pv at 400 eV": 85.41, "Ca_sv and Nb_sv at 400 eV": 87.43, "Ca_sv_GW and Nb_sv_GW at 900 eV": 86.23}, "error_in_%": {"Ca_pv and Nb_pv at 400 eV": 7.7, "Ca_sv and Nb_sv at 400 eV": 10.3, "Ca_sv_GW and Nb_sv_GW at 900 eV": 8.7}}, {"distance_Å": 1.2, "all_electrons_eV": 51.36, "VASP_eV": {"Ca_pv and Nb_pv at 400 eV": 56.18, "Ca_sv and Nb_sv at 400 eV": 63.07, "Ca_sv_GW and Nb_sv_GW at 900 eV": 54.75}, "error_in_%": {"Ca_pv and Nb_pv at 400 eV": 9.4, "Ca_sv and Nb_sv at 400 eV": 22.8, "Ca_sv_GW and Nb_sv_GW at 900 eV": 6.6}}, {"distance_Å": 1.3, "all_electrons_eV": 33.12, "VASP_eV": {"Ca_pv and Nb_pv at 400 eV": 36.53, "Ca_sv and Nb_sv at 400 eV": 40.05, "Ca_sv_GW and Nb_sv_GW at 900 eV": 34.5}, "error_in_%": {"Ca_pv and Nb_pv at 400 eV": 10.3, "Ca_sv and Nb_sv at 400 eV": 20.9, "Ca_sv_GW and Nb_sv_GW at 900 eV": 4.2}}, {"distance_Å": 1.4, "all_electrons_eV": 20.91, "VASP_eV": {"Ca_pv and Nb_pv at 400 eV": 23.02, "Ca_sv and Nb_sv at 400 eV": 24.32, "Ca_sv_GW and Nb_sv_GW at 900 eV": 21.35}, "error_in_%": {"Ca_pv and Nb_pv at 400 eV": 10.1, "Ca_sv and Nb_sv at 400 eV": 16.3, "Ca_sv_GW and Nb_sv_GW at 900 eV": 2.1}}, {"distance_Å": 1.5, "all_electrons_eV": 12.71, "VASP_eV": {"Ca_pv and Nb_pv at 400 eV": 13.83, "Ca_sv and Nb_sv at 400 eV": 14.22, "Ca_sv_GW and Nb_sv_GW at 900 eV": 12.77}, "error_in_%": {"Ca_pv and Nb_pv at 400 eV": 8.8, "Ca_sv and Nb_sv at 400 eV": 11.9, "Ca_sv_GW and Nb_sv_GW at 900 eV": 0.5}}, {"distance_Å": 1.6, "all_electrons_eV": 7.242, "VASP_eV": {"Ca_pv and Nb_pv at 400 eV": 7.813, "Ca_sv and Nb_sv at 400 eV": 7.971, "Ca_sv_GW and Nb_sv_GW at 900 eV": 7.2}, "error_in_%": {"Ca_pv and Nb_pv at 400 eV": 7.9, "Ca_sv and Nb_sv at 400 eV": 10.1, "Ca_sv_GW and Nb_sv_GW at 900 eV": -0.6}}, {"distance_Å": 1.8, "all_electrons_eV": 1.456, "VASP_eV": {"Ca_pv and Nb_pv at 400 eV": 1.804, "Ca_sv and Nb_sv at 400 eV": 1.803, "Ca_sv_GW and Nb_sv_GW at 900 eV": 1.423}}, {"distance_Å": 2.0, "all_electrons_eV": -0.643, "VASP_eV": {"Ca_pv and Nb_pv at 400 eV": -0.304, "Ca_sv and Nb_sv at 400 eV": -0.477, "Ca_sv_GW and Nb_sv_GW at 900 eV": -0.668}}, {"distance_Å": 2.2, "all_electrons_eV": -1.333, "VASP_eV": {"Ca_pv and Nb_pv at 400 eV": -1.085, "Ca_sv and Nb_sv at 400 eV": -1.271, "Ca_sv_GW and Nb_sv_GW at 900 eV": -1.357}}]}, "notes_on_the_results": {"doubts": ["At 2, 2.2, 2.4 Å a coupled-cluster amplitude is over 0.25, so one determinant describes the pair poorly, and MP2 and CCSD(T) are less sure there."]}, "run_times": ["a free atom's levels in PySCF, in r²SCAN and then Hartree–Fock, to choose its frozen core, 2 runs (1 atoms): 3 to 13 s each on 16 vCPUs (AMD EPYC).", "all-electron runs of a free atom in PySCF: a search of its configurations in r²SCAN, and then LDA, PBE0, ωB97M-V, Hartree–Fock, MP2 and CCSD(T), 2 runs (1 atoms): 25 to 364 s each on 16 vCPUs (AMD EPYC).", "all-electron runs of the pair at each distance in PySCF: a search of its configurations in r²SCAN, and then LDA, PBE0, ωB97M-V, Hartree–Fock, MP2 and CCSD(T) (2 atoms): 4,640 s on 32 vCPUs (Intel Xeon).", "a search of the pair's configurations, in all-electron Hartree–Fock in PySCF (2 atoms): 1,918 s on 16 vCPUs (AMD EPYC).", "all-electron runs of a free atom in PySCF, from each high-spin filling of its s and d orbitals: r²SCAN, LDA, PBE0, ωB97M-V, Hartree–Fock, MP2 and CCSD(T) (1 atoms): 454 s on 16 vCPUs (Intel Xeon).", "all-electron r²SCAN single points without spin in PySCF, of the pair and its atoms (2 atoms): 91 s on 16 vCPUs (AMD EPYC)."]}